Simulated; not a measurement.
{"material": "amorphous Ga₂O₃ on AlGaAs₂", "family": "amorphous insulators on silicon, germanium and other cubic channels", "design": {"channel": "AlGaAs2", "host": "Ga", "guest": null, "share": 0.2, "nitrogen": 0}, "what": "one periodic stack of amorphous Ga₂O₃ and AlGaAs₂(001), with two interfaces", "formula": "Al24Ga86As40O105", "method": "A stack is periodic, with two abrupt interfaces on AlGaAs₂(001), and has no native oxide, interlayer, hydrogen or fixed charge. Both of the channel's faces end in Al and Ga. The insulator has just enough extra anions to take the electrons of the faces' cut bonds. The channel is an unstrained, ordered cell of eight atoms, and not a random alloy. The insulator was melted and quenched between the faces by the learned potential PET-MAD, with every mass set to 25 u, under restraints that keep the channel whole, its back bonds free of anions, the anions apart and the film unpolarised. Then r²SCAN relaxed it for up to about eight steps at one k-point, with the channel's inner planes held, and lined up the two sides by the potentials at their atoms. The insulator's edges are medians over 6 cells of the glass alone, which PET-MAD quenched and r²SCAN relaxed. They are from PBE0 with 1/ε∞ of exact exchange, in one snapshot of PET-MAD's zero-point and 300 K vibrations. The channel's edges are HSE06's at r²SCAN's lattice, with the valence edge raised as spin–orbit coupling raises r²SCAN's. The code is our DFT code, but for the channel's lattice and spin–orbit shift and the glass's ε∞, which are VASP's.", "check_against_measurements": {"summary": "This method failed its check, against internal photoemission from one group on 12 channels and photoemission from seven groups on silicon. Between channels, a change in the insulator's conduction edge over the channel's valence edge was 0.68 eV off (root mean square), where 0.5 was allowed and predicting no change gives 0.70. A change of insulator was 0.69 eV off for electrons, against 0.64, and 0.87 for holes, against 0.92. Without silica, both were about twice as far off as predicting no change. Against internal photoemission, the conduction edges of insulators other than silica lay 0.5 eV too low on silicon, on average, and 0.5 eV too high on germanium. Barriers for holes were 0.7 eV too high on average, and Al₂O₃'s and HfO₂'s on silicon 0.9 to 2.3 eV too high. Nine of the alloy channels weren't compared, SiGe among them. The channel's gap, which the barrier for electrons subtracts, is unchecked, as are the density, the permittivity and the bonds.", "properties": {}}, "caveats": ["The potential feels no long-range field, and it sets where the ions near the interface end up, and so the interface's dipole. Melting eight pairs again in r²SCAN moved their mean barriers by up to 0.7 eV, and the standard errors leave that out.", "A stack has a gap if r²SCAN gives it over 0.3 eV at its one k-point. The others are averaged in, and the mean is unsound if they are the majority.", "By our own rule, a cell is partly crystallised if its cations' strongest Bragg peak is over half a perfect crystal's. Glassy ones have 0.15 to 0.4 of it, and some lie between.", "The hybrid's gaps of these glasses can miss those of real films by about 2 eV either way. Silica's is 9.9 eV against a measured 8.9 (Afanas'ev and Stesmans, 2000)."], "this_stack": {"electron_barrier_ev": -0.778, "hole_barrier_ev": 3.729, "r2scan_gap_at_one_k_point_ev": 0.744}, "mean_of_all_stacks": {"electron_barrier_ev": -0.785, "hole_barrier_ev": 3.735, "percent_with_a_gap": 80.0}, "partly_crystallised": false, "strongest_bragg_peak_of_the_cations": 0.285, "mean_atom_of_the_channel_faces": {"bonds_to_insulator_anions": 2.062, "bonds_to_insulator_cations": 0.125, "bonds_along_the_face": 0.0, "share_with_under_four_bonds": 0.062}, "largest_force_left_ev_angstrom": 0.062, "quench_ps": 14.4, "structure_from_learned_potential": {"lattice_angstrom": [[11.347, 0.0, 0.0], [0.0, 11.347, 0.0], [0.0, 0.0, 32.291]], "sites_fractional": [["Al", 0.0132, 0.0146, 0.4442], ["Ga", 0.2028, 0.2237, 0.4268], ["Al", 0.0171, 0.5326, 0.4592], ["Ga", 0.2996, 0.7872, 0.4389], ["Al", 0.4794, 0.0201, 0.4539], ["Ga", 0.7124, 0.2209, 0.4347], ["Al", 0.5159, 0.5181, 0.4442], ["Ga", 0.7353, 0.7262, 0.434], ["As", 0.1114, 0.3939, 0.3966], ["As", 0.372, 0.1245, 0.3972], ["As", 0.1292, 0.8773, 0.3998], ["As", 0.3899, 0.6327, 0.395], ["As", 0.6189, 0.3794, 0.3961], ["As", 0.877, 0.1244, 0.3976], ["As", 0.6139, 0.8793, 0.4006], ["As", 0.8886, 0.625, 0.3957], ["Al", 0.9984, 0.2547, 0.3525], ["Ga", 0.2481, 0.9983, 0.3522], ["Al", 0.0023, 0.7543, 0.3526], ["Ga", 0.2545, 0.5027, 0.3531], ["Al", 0.4973, 0.2525, 0.3522], ["Ga", 0.7477, 0.9937, 0.3546], ["Al", 0.5083, 0.7561, 0.3511], ["Ga", 0.7568, 0.5026, 0.3535], ["As", 0.1246, 0.125, 0.3075], ["As", 0.3754, 0.375, 0.3075], ["As", 0.1246, 0.625, 0.3075], ["As", 0.3754, 0.875, 0.3075], ["As", 0.6246, 0.125, 0.3075], ["As", 0.8754, 0.375, 0.3075], ["As", 0.6246, 0.625, 0.3075], ["As", 0.8754, 0.875, 0.3075], ["Al", 0.0, 0.0, 0.2636], ["Ga", 0.25, 0.25, 0.2636], ["Al", 0.0, 0.5, 0.2636], ["Ga", 0.25, 0.75, 0.2636], ["Al", 0.5, 0.0, 0.2636], ["Ga", 0.75, 0.25, 0.2636], ["Al", 0.5, 0.5, 0.2636], ["Ga", 0.75, 0.75, 0.2636], ["As", 0.1246, 0.375, 0.2196], ["As", 0.3754, 0.125, 0.2196], ["As", 0.1246, 0.875, 0.2196], ["As", 0.3754, 0.625, 0.2196], ["As", 0.6246, 0.375, 0.2196], ["As", 0.8754, 0.125, 0.2196], ["As", 0.6246, 0.875, 0.2196], ["As", 0.8754, 0.625, 0.2196], ["Al", 0.0, 0.25, 0.1757], ["Ga", 0.25, 0.0, 0.1757], ["Al", 0.0, 0.75, 0.1757], ["Ga", 0.25, 0.5, 0.1757], ["Al", 0.5, 0.25, 0.1757], ["Ga", 0.75, 0.0, 0.1757], ["Al", 0.5, 0.75, 0.1757], ["Ga", 0.75, 0.5, 0.1757], ["As", 0.1246, 0.125, 0.1318], ["As", 0.3754, 0.375, 0.1318], ["As", 0.1246, 0.625, 0.1318], ["As", 0.3754, 0.875, 0.1318], ["As", 0.6246, 0.125, 0.1318], ["As", 0.8754, 0.375, 0.1318], ["As", 0.6246, 0.625, 0.1318], ["As", 0.8754, 0.875, 0.1318], ["Al", 0.005, 0.9974, 0.0871], ["Ga", 0.2556, 0.2386, 0.0867], ["Al", 0.0045, 0.4959, 0.0864], ["Ga", 0.2559, 0.7458, 0.0863], ["Al", 0.5026, 0.995, 0.0854], ["Ga", 0.756, 0.2455, 0.0877], ["Al", 0.5048, 0.4959, 0.0894], ["Ga", 0.7539, 0.7468, 0.0853], ["As", 0.1268, 0.3614, 0.0445], ["As", 0.3741, 0.1094, 0.0398], ["As", 0.1311, 0.8714, 0.042], ["As", 0.3927, 0.6248, 0.0443], ["As", 0.6225, 0.3641, 0.0466], ["As", 0.8883, 0.1292, 0.0436], ["As", 0.6273, 0.8705, 0.0396], ["As", 0.8817, 0.6173, 0.0397], ["Al", 0.0258, 0.2288, 0.992], ["Ga", 0.225, 0.0097, 0.9903], ["Al", 0.9916, 0.767, 0.9984], ["Ga", 0.2908, 0.4599, 0.0131], ["Al", 0.4972, 0.2438, 0.9993], ["Ga", 0.7795, 0.9862, 0.0037], ["Al", 0.5267, 0.7259, 0.992], ["Ga", 0.7221, 0.5059, 0.003], ["Ga", 0.0656, 0.3785, 0.6349], ["O", 0.6591, 0.6923, 0.5637], ["Ga", 0.8563, 0.9978, 0.5329], ["O", 0.7115, 0.0434, 0.5415], ["Ga", 0.507, 0.1104, 0.6082], ["Ga", 0.6653, 0.3513, 0.7509], ["O", 0.8969, 0.8772, 0.98], ["O", 0.5682, 0.6558, 0.7999], ["Ga", 0.1433, 0.5863, 0.9352], ["O", 0.143, 0.4613, 0.4875], ["O", 0.8671, 0.8491, 0.5577], ["Ga", 0.1693, 0.3901, 0.7817], ["O", 0.0501, 0.7432, 0.865], ["O", 0.3449, 0.3407, 0.885], ["Ga", 0.1437, 0.8275, 0.9101], ["O", 0.8858, 0.6446, 0.6068], ["O", 0.607, 0.7009, 0.8907], ["Ga", 0.0598, 0.3656, 0.871], ["Ga", 0.9341, 0.7866, 0.7393], ["Ga", 0.7504, 0.4151, 0.6607], ["O", 0.0423, 0.2611, 0.6818], ["O", 0.1115, 0.1265, 0.4661], ["O", 0.6469, 0.4746, 0.8634], ["O", 0.7798, 0.7089, 0.7474], ["Ga", 0.8698, 0.4904, 0.5863], ["O", 0.8183, 0.8371, 0.8916], ["O", 0.6199, 0.2018, 0.7286], ["Ga", 0.7807, 0.7689, 0.5951], ["Ga", 0.2905, 0.5289, 0.4972], ["Ga", 0.3982, 0.9487, 0.8992], ["O", 0.5909, 0.0529, 0.6524], ["O", 0.6404, 0.6302, 0.9779], ["Ga", 0.3819, 0.4162, 0.9315], ["O", 0.1218, 0.2124, 0.8665], ["O", 0.0733, 0.7262, 0.9528], ["Ga", 0.778, 0.1968, 0.8308], ["O", 0.7734, 0.0383, 0.9467], ["Ga", 0.363, 0.9739, 0.5331], ["O", 0.0872, 0.8276, 0.5444], ["O", 0.0191, 0.3625, 0.7686], ["O", 0.2245, 0.0557, 0.5591], ["O", 0.6108, 0.488, 0.7239], ["O", 0.0016, 0.7545, 0.6794], ["O", 0.4449, 0.781, 0.9517], ["Ga", 0.3741, 0.9091, 0.7246], ["O", 0.4448, 0.9782, 0.5867], ["Ga", 0.089, 0.164, 0.5234], ["O", 0.6757, 0.4872, 0.609], ["O", 0.7955, 0.567, 0.6782], ["O", 0.8994, 0.4368, 0.4583], ["O", 0.8744, 0.3707, 0.6252], ["O", 0.0373, 0.9622, 0.9029], ["O", 0.7296, 0.4322, 0.9508], ["O", 0.2507, 0.6481, 0.6538], ["Ga", 0.0874, 0.8029, 0.8105], ["O", 0.2941, 0.0468, 0.7449], ["O", 0.1215, 0.1217, 0.9759], ["Ga", 0.2437, 0.2045, 0.5894], ["O", 0.0891, 0.2224, 0.6078], ["O", 0.2039, 0.8752, 0.6224], ["O", 0.9061, 0.0823, 0.8378], ["Ga", 0.0966, 0.951, 0.5838], ["Ga", 0.6463, 0.1139, 0.9193], ["Ga", 0.6849, 0.1699, 0.6769], ["Ga", 0.3571, 0.3462, 0.6616], ["O", 0.2365, 0.4025, 0.6272], ["O", 0.0035, 0.9886, 0.6342], ["O", 0.626, 0.3029, 0.6502], ["O", 0.4184, 0.8625, 0.6673], ["Ga", 0.3199, 0.0017, 0.8043], ["Ga", 0.6161, 0.1461, 0.5155], ["O", 0.4556, 0.47, 0.5867], ["O", 0.8299, 0.112, 0.6613], ["O", 0.6126, 0.1056, 0.4556], ["Ga", 0.3653, 0.8475, 0.6093], ["O", 0.4108, 0.8145, 0.866], ["O", 0.4235, 0.4621, 0.4817], ["O", 0.5643, 0.9737, 0.9006], ["O", 0.1544, 0.9562, 0.8226], ["Ga", 0.6577, 0.5598, 0.9188], ["Ga", 0.4384, 0.6872, 0.9049], ["O", 0.039, 0.4729, 0.5845], ["O", 0.6951, 0.8624, 0.8229], ["O", 0.5666, 0.2196, 0.5694], ["O", 0.2336, 0.813, 0.7177], ["Ga", 0.7199, 0.7136, 0.8003], ["O", 0.7206, 0.2663, 0.492], ["Ga", 0.8471, 0.3594, 0.5018], ["Ga", 0.1616, 0.7822, 0.667], ["Ga", 0.964, 0.3639, 0.7166], ["Ga", 0.2306, 0.6659, 0.7492], ["O", 0.9961, 0.0595, 0.5529], ["O", 0.2096, 0.279, 0.5392], ["O", 0.2488, 0.5767, 0.5541], ["Ga", 0.417, 0.669, 0.6759], ["O", 0.1509, 0.4599, 0.8356], ["O", 0.0652, 0.7062, 0.7621], ["O", 0.4336, 0.6865, 0.6136], ["Ga", 0.4248, 0.7391, 0.8134], ["O", 0.5036, 0.4003, 0.783], ["O", 0.6301, 0.6058, 0.4656], ["O", 0.3757, 0.2122, 0.6245], ["Ga", 0.718, 0.6224, 0.5138], ["O", 0.9287, 0.8466, 0.7973], ["Ga", 0.4289, 0.4781, 0.7351], ["Ga", 0.2366, 0.5927, 0.8475], ["O", 0.5533, 0.172, 0.9583], ["O", 0.4582, 0.0808, 0.5067], ["Ga", 0.8913, 0.9421, 0.9268], ["Ga", 0.8946, 0.694, 0.8757], ["O", 0.8344, 0.586, 0.9117], ["O", 0.5839, 0.7157, 0.6783], ["O", 0.2572, 0.4993, 0.7545], ["Ga", 0.6541, 0.8495, 0.88], ["O", 0.3338, 0.8217, 0.5516], ["Ga", 0.56, 0.599, 0.5957], ["Ga", 0.9494, 0.787, 0.5089], ["O", 0.3991, 0.6521, 0.7341], ["Ga", 0.9414, 0.6145, 0.661], ["O", 0.0457, 0.481, 0.9116], ["Ga", 0.5301, 0.5032, 0.8255], ["Ga", 0.5898, 0.888, 0.6721], ["Ga", 0.2894, 0.2224, 0.8551], ["O", 0.9482, 0.3077, 0.9572], ["O", 0.7306, 0.083, 0.7897], ["O", 0.979, 0.2931, 0.5257], ["O", 0.4005, 0.5865, 0.845], ["O", 0.2547, 0.4984, 0.9585], ["O", 0.5533, 0.9424, 0.7264], ["O", 0.425, 0.4932, 0.6731], ["Ga", 0.2089, 0.7297, 0.534], ["O", 0.934, 0.9412, 0.4831], ["O", 0.7584, 0.3385, 0.7996], ["O", 0.2433, 0.6725, 0.899], ["Ga", 0.7919, 0.4578, 0.8386], ["O", 0.2636, 0.2589, 0.798], ["O", 0.7444, 0.8588, 0.642], ["O", 0.8946, 0.3634, 0.8688], ["Ga", 0.0606, 0.0598, 0.8558], ["O", 0.3363, 0.0646, 0.8595], ["O", 0.8013, 0.3423, 0.7111], ["O", 0.6901, 0.198, 0.8758], ["O", 0.3988, 0.355, 0.9845], ["O", 0.027, 0.4871, 0.6787], ["Ga", 0.6815, 0.6292, 0.7113], ["O", 0.2618, 0.9323, 0.9333], ["O", 0.4845, 0.5361, 0.9236], ["O", 0.7966, 0.4897, 0.5352], ["Ga", 0.3609, 0.1962, 0.7558], ["Ga", 0.5726, 0.3581, 0.5981], ["O", 0.7948, 0.7437, 0.4884], ["O", 0.4634, 0.1174, 0.7912], ["Ga", 0.869, 0.9467, 0.6656], ["Ga", 0.0999, 0.4033, 0.5388], ["O", 0.8306, 0.6175, 0.8277], ["O", 0.0237, 0.6566, 0.4914], ["O", 0.243, 0.7118, 0.8078], ["Ga", 0.9849, 0.1509, 0.645], ["O", 0.8775, 0.9271, 0.7206], ["Ga", 0.8254, 0.9626, 0.8069], ["O", 0.374, 0.9079, 0.4685], ["O", 0.2642, 0.6855, 0.4824], ["Ga", 0.3054, 0.5484, 0.6084], ["Ga", 0.8826, 0.4256, 0.9279], ["O", 0.3727, 0.309, 0.7165], ["Ga", 0.5905, 0.0666, 0.7613], ["O", 0.3978, 0.8718, 0.7827]]}, "structure_after_r2scan": {"lattice_angstrom": [[11.347, 0.0, 0.0], [0.0, 11.347, 0.0], [0.0, 0.0, 32.291]], "sites_fractional": [["Al", 0.0068, 0.0181, 0.4436], ["Ga", 0.2006, 0.2258, 0.427], ["Al", 0.0116, 0.5461, 0.4589], ["Ga", 0.2967, 0.7904, 0.438], ["Al", 0.4726, 0.0248, 0.4535], ["Ga", 0.7071, 0.2213, 0.4341], ["Al", 0.5104, 0.5195, 0.443], ["Ga", 0.731, 0.729, 0.4326], ["As", 0.109, 0.3935, 0.3968], ["As", 0.368, 0.1281, 0.3969], ["As", 0.126, 0.8798, 0.4003], ["As", 0.3849, 0.6344, 0.3945], ["As", 0.6169, 0.3808, 0.3959], ["As", 0.8724, 0.1269, 0.3973], ["As", 0.6105, 0.8818, 0.4011], ["As", 0.8878, 0.63, 0.3958], ["Al", 0.9977, 0.2538, 0.3521], ["Ga", 0.2472, 0.9985, 0.352], ["Al", 0.0029, 0.756, 0.3519], ["Ga", 0.2519, 0.5009, 0.3527], ["Al", 0.4969, 0.2529, 0.3517], ["Ga", 0.746, 0.9933, 0.3541], ["Al", 0.5078, 0.7563, 0.3511], ["Ga", 0.7567, 0.5027, 0.3532], ["As", 0.1246, 0.125, 0.3075], ["As", 0.3754, 0.375, 0.3075], ["As", 0.1246, 0.625, 0.3075], ["As", 0.3754, 0.875, 0.3075], ["As", 0.6246, 0.125, 0.3075], ["As", 0.8754, 0.375, 0.3075], ["As", 0.6246, 0.625, 0.3075], ["As", 0.8754, 0.875, 0.3075], ["Al", 0.0, 0.0, 0.2636], ["Ga", 0.25, 0.25, 0.2636], ["Al", 0.0, 0.5, 0.2636], ["Ga", 0.25, 0.75, 0.2636], ["Al", 0.5, 0.0, 0.2636], ["Ga", 0.75, 0.25, 0.2636], ["Al", 0.5, 0.5, 0.2636], ["Ga", 0.75, 0.75, 0.2636], ["As", 0.1246, 0.375, 0.2196], ["As", 0.3754, 0.125, 0.2196], ["As", 0.1246, 0.875, 0.2196], ["As", 0.3754, 0.625, 0.2196], ["As", 0.6246, 0.375, 0.2196], ["As", 0.8754, 0.125, 0.2196], ["As", 0.6246, 0.875, 0.2196], ["As", 0.8754, 0.625, 0.2196], ["Al", 0.0, 0.25, 0.1757], ["Ga", 0.25, 0.0, 0.1757], ["Al", 0.0, 0.75, 0.1757], ["Ga", 0.25, 0.5, 0.1757], ["Al", 0.5, 0.25, 0.1757], ["Ga", 0.75, 0.0, 0.1757], ["Al", 0.5, 0.75, 0.1757], ["Ga", 0.75, 0.5, 0.1757], ["As", 0.1246, 0.125, 0.1318], ["As", 0.3754, 0.375, 0.1318], ["As", 0.1246, 0.625, 0.1318], ["As", 0.3754, 0.875, 0.1318], ["As", 0.6246, 0.125, 0.1318], ["As", 0.8754, 0.375, 0.1318], ["As", 0.6246, 0.625, 0.1318], ["As", 0.8754, 0.875, 0.1318], ["Al", 0.0023, 1.0, 0.0867], ["Ga", 0.252, 0.2421, 0.0872], ["Al", 0.001, 0.4982, 0.0864], ["Ga", 0.2534, 0.7479, 0.0873], ["Al", 0.4998, 0.9969, 0.0856], ["Ga", 0.7534, 0.2479, 0.0882], ["Al", 0.5028, 0.4972, 0.0893], ["Ga", 0.7514, 0.7485, 0.0856], ["As", 0.1199, 0.362, 0.0441], ["As", 0.3688, 0.1118, 0.04], ["As", 0.1276, 0.8718, 0.0417], ["As", 0.3873, 0.6268, 0.0448], ["As", 0.6183, 0.3636, 0.0459], ["As", 0.884, 0.1328, 0.0429], ["As", 0.6222, 0.8709, 0.0394], ["As", 0.8761, 0.6185, 0.0385], ["Al", 0.019, 0.2319, 0.991], ["Ga", 0.2178, 0.0146, 0.992], ["Al", 0.9831, 0.772, 0.9987], ["Ga", 0.2818, 0.465, 0.0139], ["Al", 0.4875, 0.2485, 0.9992], ["Ga", 0.7712, 0.9901, 0.0046], ["Al", 0.5172, 0.7273, 0.9927], ["Ga", 0.7135, 0.5084, 0.0027], ["Ga", 0.0527, 0.3855, 0.6337], ["O", 0.646, 0.6964, 0.5611], ["Ga", 0.8454, 0.0059, 0.532], ["O", 0.7015, 0.0519, 0.542], ["Ga", 0.493, 0.1156, 0.6067], ["Ga", 0.6534, 0.3593, 0.7501], ["O", 0.888, 0.8822, 0.9804], ["O", 0.5546, 0.6624, 0.7994], ["Ga", 0.1312, 0.5913, 0.9354], ["O", 0.1364, 0.4703, 0.486], ["O", 0.8531, 0.8572, 0.5569], ["Ga", 0.1543, 0.3971, 0.7817], ["O", 0.0346, 0.7492, 0.8641], ["O", 0.322, 0.3465, 0.8857], ["Ga", 0.1313, 0.8325, 0.9099], ["O", 0.8705, 0.6509, 0.6054], ["O", 0.5927, 0.704, 0.891], ["Ga", 0.0468, 0.3705, 0.8717], ["Ga", 0.9166, 0.7974, 0.7383], ["Ga", 0.7355, 0.4247, 0.6599], ["O", 0.0262, 0.2684, 0.6806], ["O", 0.1063, 0.1288, 0.4656], ["O", 0.6327, 0.48, 0.8624], ["O", 0.7656, 0.7164, 0.7476], ["Ga", 0.8576, 0.4961, 0.5851], ["O", 0.8045, 0.8406, 0.8923], ["O", 0.6086, 0.2096, 0.728], ["Ga", 0.7649, 0.7748, 0.5929], ["Ga", 0.2863, 0.5332, 0.4963], ["Ga", 0.3844, 0.9544, 0.898], ["O", 0.5752, 0.0606, 0.6518], ["O", 0.6289, 0.6302, 0.977], ["Ga", 0.3666, 0.4194, 0.9321], ["O", 0.1067, 0.217, 0.8655], ["O", 0.0605, 0.7318, 0.952], ["Ga", 0.7644, 0.2062, 0.8312], ["O", 0.7601, 0.0422, 0.9468], ["Ga", 0.3533, 0.9744, 0.5309], ["O", 0.0745, 0.836, 0.5448], ["O", 0.0053, 0.3701, 0.767], ["O", 0.2137, 0.0623, 0.5581], ["O", 0.5985, 0.4957, 0.7234], ["O", 0.9884, 0.7622, 0.6775], ["O", 0.4336, 0.7824, 0.9527], ["Ga", 0.3591, 0.9155, 0.7243], ["O", 0.4332, 0.9816, 0.5854], ["Ga", 0.0801, 0.1706, 0.5219], ["O", 0.66, 0.4949, 0.6085], ["O", 0.781, 0.5771, 0.6774], ["O", 0.8894, 0.4567, 0.4603], ["O", 0.8592, 0.3786, 0.6245], ["O", 0.0238, 0.9661, 0.9029], ["O", 0.7176, 0.4331, 0.9502], ["O", 0.2384, 0.6572, 0.6518], ["Ga", 0.0699, 0.81, 0.81], ["O", 0.2776, 0.0527, 0.7448], ["O", 0.1164, 0.1254, 0.9754], ["Ga", 0.2319, 0.2093, 0.5882], ["O", 0.078, 0.2295, 0.6074], ["O", 0.1909, 0.8868, 0.6228], ["O", 0.89, 0.0887, 0.8398], ["Ga", 0.086, 0.9599, 0.5828], ["Ga", 0.6335, 0.1179, 0.9195], ["Ga", 0.6701, 0.1779, 0.6757], ["Ga", 0.3423, 0.3531, 0.6611], ["O", 0.2227, 0.4112, 0.6273], ["O", 0.988, 0.997, 0.6323], ["O", 0.6113, 0.3113, 0.6497], ["O", 0.4035, 0.8699, 0.6667], ["Ga", 0.302, 0.0066, 0.8036], ["Ga", 0.6062, 0.1524, 0.5148], ["O", 0.4407, 0.4764, 0.5863], ["O", 0.8142, 0.1204, 0.6591], ["O", 0.6073, 0.1066, 0.4556], ["Ga", 0.3496, 0.8534, 0.608], ["O", 0.399, 0.8182, 0.8658], ["O", 0.42, 0.4655, 0.4818], ["O", 0.55, 0.9786, 0.9003], ["O", 0.1373, 0.9636, 0.8218], ["Ga", 0.6426, 0.5617, 0.9189], ["Ga", 0.4243, 0.6919, 0.9058], ["O", 0.0257, 0.4773, 0.5831], ["O", 0.6808, 0.8678, 0.8242], ["O", 0.5535, 0.2262, 0.5688], ["O", 0.2195, 0.8191, 0.717], ["Ga", 0.7055, 0.7206, 0.8005], ["O", 0.7141, 0.2698, 0.4913], ["Ga", 0.8384, 0.3658, 0.5005], ["Ga", 0.1479, 0.7903, 0.6662], ["Ga", 0.9502, 0.3727, 0.7153], ["Ga", 0.214, 0.6735, 0.7491], ["O", 0.9854, 0.0682, 0.5517], ["O", 0.1994, 0.2864, 0.5388], ["O", 0.2355, 0.58, 0.5531], ["Ga", 0.4035, 0.6764, 0.6752], ["O", 0.134, 0.466, 0.8351], ["O", 0.0478, 0.7168, 0.7607], ["O", 0.4235, 0.6946, 0.6131], ["Ga", 0.4106, 0.7446, 0.8132], ["O", 0.4881, 0.4083, 0.7818], ["O", 0.624, 0.6103, 0.4633], ["O", 0.3627, 0.2193, 0.6237], ["Ga", 0.709, 0.6241, 0.5118], ["O", 0.914, 0.8607, 0.7953], ["Ga", 0.413, 0.4857, 0.7347], ["Ga", 0.2208, 0.5982, 0.8469], ["O", 0.5363, 0.1773, 0.9566], ["O", 0.45, 0.0854, 0.5064], ["Ga", 0.8785, 0.9462, 0.9274], ["Ga", 0.8807, 0.6986, 0.876], ["O", 0.8197, 0.5862, 0.9098], ["O", 0.5688, 0.7254, 0.6799], ["O", 0.2399, 0.5069, 0.7537], ["Ga", 0.6394, 0.8526, 0.8814], ["O", 0.3139, 0.8256, 0.551], ["Ga", 0.5456, 0.6054, 0.5931], ["Ga", 0.9397, 0.7951, 0.5091], ["O", 0.3827, 0.6585, 0.7334], ["Ga", 0.9268, 0.6231, 0.6596], ["O", 0.0325, 0.4872, 0.9114], ["Ga", 0.5158, 0.5097, 0.8249], ["Ga", 0.5737, 0.8959, 0.6719], ["Ga", 0.274, 0.2276, 0.8547], ["O", 0.9422, 0.3076, 0.9544], ["O", 0.7154, 0.0898, 0.7906], ["O", 0.9724, 0.3005, 0.5232], ["O", 0.3835, 0.5912, 0.842], ["O", 0.2424, 0.5048, 0.9593], ["O", 0.5369, 0.9527, 0.7259], ["O", 0.4106, 0.4995, 0.6734], ["Ga", 0.1883, 0.731, 0.5306], ["O", 0.9237, 0.9475, 0.4824], ["O", 0.7436, 0.3468, 0.7993], ["O", 0.23, 0.6764, 0.8984], ["Ga", 0.779, 0.4656, 0.8388], ["O", 0.2491, 0.2662, 0.7975], ["O", 0.7257, 0.866, 0.6391], ["O", 0.8811, 0.3676, 0.8679], ["Ga", 0.0452, 0.0649, 0.8565], ["O", 0.3225, 0.07, 0.8581], ["O", 0.7877, 0.3522, 0.7102], ["O", 0.6744, 0.2025, 0.8756], ["O", 0.3886, 0.3602, 0.985], ["O", 0.0122, 0.4951, 0.6772], ["Ga", 0.668, 0.6374, 0.7114], ["O", 0.2504, 0.9349, 0.9315], ["O", 0.4693, 0.5378, 0.9212], ["O", 0.7813, 0.4914, 0.5351], ["Ga", 0.3448, 0.2027, 0.7554], ["Ga", 0.559, 0.3647, 0.5974], ["O", 0.7922, 0.7424, 0.4875], ["O", 0.4487, 0.125, 0.7901], ["Ga", 0.8513, 0.9545, 0.662], ["Ga", 0.0916, 0.4122, 0.5371], ["O", 0.8169, 0.6248, 0.8273], ["O", 0.0272, 0.6679, 0.4937], ["O", 0.2244, 0.7184, 0.8074], ["Ga", 0.9705, 0.1585, 0.6437], ["O", 0.8565, 0.932, 0.7167], ["Ga", 0.8081, 0.9701, 0.8099], ["O", 0.3689, 0.9119, 0.469], ["O", 0.2628, 0.6895, 0.4817], ["Ga", 0.2912, 0.5553, 0.607], ["Ga", 0.8697, 0.4271, 0.9277], ["O", 0.3554, 0.3146, 0.7158], ["Ga", 0.5773, 0.0758, 0.761], ["O", 0.3814, 0.8774, 0.7825]]}, "definitions": "The barrier for holes is the channel's valence edge less the insulator's, and that for electrons is the insulator's conduction edge less the channel's. By our own rule, the glass's valence edge passes over one filled level for every 20 anions, which in oxides usually puts it 0.2 to 0.7 eV under the highest, and with nitrogen can put it further. Its conduction edge passes over up to as many empty levels that are spread over fewer than ten atoms.", "run_times": ["r²SCAN and HSE06 on the channel's crystal in our DFT code (8 atoms): 41 s on 16 vCPUs (AMD EPYC).", "melt, quench and vibrations of the glass with PET-MAD, 6 runs (125 atoms): 2,142 to 2,286 s each on 4 vCPUs (AMD EPYC).", "r²SCAN relaxation of the glass in our DFT code, 6 runs (125 atoms): 135 to 645 s each on 16 vCPUs (AMD EPYC, Intel Xeon).", "levels of the glass in our DFT code, once with HSE06 and twice with dielectric-dependent PBE0, 6 runs (125 atoms): 434 to 827 s each on 16 vCPUs (AMD EPYC).", "melt and quench of the insulator on the channel with PET-MAD, 10 runs (255 atoms): 615 to 2,002 s each on 16 vCPUs (AMD EPYC, Intel Xeon).", "r²SCAN relaxation of the stack in our DFT code, 10 runs (255 atoms): 209 to 672 s each on 16 vCPUs (AMD EPYC, Intel Xeon)."]}